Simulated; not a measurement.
{"formula": "LaVO4", "space_group": "I4_1/amd", "property": "vacancy", "of": {"defect": "O vacancy", "charge": 0}, "method": {"name": "r²SCAN supercell, relaxed in a fixed cell", "program": "dft", "known_error": "In 25 pure metals the vacancy's energy was 0.3 eV from the measured one on average and up to 1.1 eV off, and O's in twelve oxides 0.8 eV and up to 1.9; no alloy or metallic compound was checked, and of magnetic compounds only two oxides, whose O vacancies were 0.3 and 0.9 eV too high."}, "notes": ["It is in a supercell of 72 atoms that repeats every 10.6 Å.", "In the compound the chemical potential of O is at most its element's, and wherever it is lower, the vacancy costs less by as much.", "Only the neutral defect was calculated, though in a crystal with a gap a charged one may cost less.", "The remaining notes are on the crystal's structure and ground state.", "In our tests on thirteen oxides of pentavalent V, the gap in r²SCAN was from 13% narrower than the measured one to 30% wider, and more often wider."], "values": {"formation_energy_with_its_atom_put_in_its_element_eV": 5.69, "the_same_with_no_atom_moved_eV": 5.97, "element_as": "O₂ molecules", "change_of_net_moment_muB": 0.0}, "structure": {"origin_choice": 2, "cell": {"a": 7.468, "c": 6.542}, "sites": [["La", "4a", 0, 0.75, 0.125], ["V", "4b", 0, 0.25, 0.375], ["O", "16h", 0, 0.0731, 0.2087]], "relaxed_in": "r²SCAN", "starting_structure": "a calculated one from the Materials Project"}, "ground_state": {"method": "r²SCAN", "program": "dft", "energy_above_hull_meV_per_atom": 0, "magnetic_order": "none"}, "notes_on_the_results": {"notes": ["Relaxing moves the nearest atom, V, by 0.19 Å outwards.", "The crystal's gap in r²SCAN is 3.45 eV, and the vacancy leaves 2.0 electrons in it, about 3.0 eV above the valence band.", "A learned potential (PET-OMat) gave DFT its first guess, and found no other low minimum by pushing the atoms around this vacancy. A single point with spin on the lowest form without it kept its moment, but lay higher, so that form was also relaxed with spin. As its net moment died, it was relaxed again with that held at first. That gave no clearly lower form."]}, "run_times": {"this_property": ["The learned potential PET-OMat, relaxations of a supercell with a vacancy (71 atoms, 1 defect position): 2.7 min on 16 vCPUs (AMD EPYC).", "r²SCAN relaxation in a fixed cell, 4 runs (9 k-points): from 2.2 min (72 atoms, 4 steps) to 12 min (71 atoms, spin-polarised, 2 steps) on 16 vCPUs, summing to 31 min.", "r²SCAN single point, 4 runs (71 atoms): from 28 s (9 k-points) to 7.9 min (9 k-points, spin-polarised) on 16 vCPUs (AMD EPYC), summing to 15 min.", "r²SCAN single point, 4 runs: from 11 s (12 atoms, 96 k-points) to 69 min (71 atoms, 9 k-points, spin-polarised) on 4 vCPUs (Intel Xeon), summing to 1.8 h.", "Together these used 20 vCPU-hours.", "Its runs, timed or not, include those on the perfect crystal, but not any shared ones behind its element's energy."]}}